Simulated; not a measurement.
{"material": "Bi₂Se₃ on WS₂", "family": "stacked monolayers of unlike semiconductors", "design": {"first": "WS2", "second": "Bi2Se3"}, "what": "The band offsets of one monolayer on another. The barrier for an electron is the second sheet's conduction edge less the first's, and for a hole the first's valence edge less the second's. Where a sheet's two faces are of different elements, the one named last faces the other sheet. A polar sheet's free structure may be given either way up. No sheet's stability was tested. Structures are Cartesian, in Å.", "method": "The programs are VASP 6.6.1 (our patched build r9) and our DFT code, both without spin polarisation. Each free sheet is relaxed in r²SCAN+rVV10 in VASP, within its structure type, after a rough relaxation in PBEsol. Its band edges against the vacuum are from HSE06 in VASP, plus a shift by spin–orbit coupling. Its r²SCAN edges, which are given for comparison, are also VASP's, without the coupling. For WS₂, the spin–orbit shift is from r²SCAN in VASP. For Bi₂Se₃, the spin–orbit shift is the difference between HSE06's bands with and without the coupling, in our DFT code. That sheet's bands are then interpolated onto a finer k-mesh, with the help of r²SCAN's bands with the coupling, also from our DFT code. A slightly strained common cell gives the spacing, the binding and the dipole that joining makes, which is added to the offsets. The stack is relaxed in r²SCAN+rVV10 in VASP, with no dipole correction. Its binding and dipole are from single points in r²SCAN+rVV10 in our DFT code, with a dipole correction and without spin–orbit coupling. The common cell stands for a twisted or incommensurate stack, on which the spacing and binding depend. The sheets' mixing of states and screening of each other are left out, as are excitons, and an alloy is one ordered cell. The check against measurements used only VASP, with spin–orbit shifts from r²SCAN, so the steps in our DFT code are untested against measurement.", "check_against_measurements": {"summary": "No barrier for electrons was scored against a measurement in this family. Five between dichalcogenides of Mo, W or Pt were missed by 0.07 eV on average (Baranowski 2017, Li 2021, Catanzaro 2023, Zhao 2024, Zhang 2025). The one that was found for another sheet, from MoS₂ into BN, is converted from two measurements for holes that disagree (Xing 2020, Huberich 2026), and the calculation is 1.3 eV under their mean. The barrier for holes failed its check, mostly through doubtful measurements that it missed by up to 2.8 eV, as from WSe₂ into SnS₂ (Zribi 2019). It was 0.4 to 0.5 eV too small into BN from three dichalcogenides (Ulstrup 2019, Sushko 2020, Magorrian 2022), and 0.4 too large from MoSe₂ into PbI₂ (Xiao 2020). From WS₂ into GaS it is 0.97 eV, against 0.58 for stoichiometric GaS and 0.92 for a sulphur-poor film (Lu 2021). The least change below is a guess from those misses. No binding energy was checked.", "properties": {"barrier for electrons": {"bar": "unchecked", "least_change_taken_as_resolved": "0.6 eV"}}, "failed": {"barrier for holes": "an error in a change of 1.12 eV, against a bar of 0.35 and 1.07 for predicting no change, mostly through three doubtful measurements among nine"}}, "caution": "Some of these results are doubtful; see the notes after them.", "first": {"name": "WS2", "formula": "WS2", "structure_type": "trigonal prisms, like MoS₂", "edges_against_the_facing_vacuum_eV": {"r2SCAN": {"valence": -5.894, "conduction": -3.929}, "HSE06": {"valence": -6.093, "conduction": -3.777}, "HSE06_with_spin_orbit_shift": {"valence": -5.878, "conduction": -3.834}}, "edges_in_this_cell's_zone": ["K", "K"], "gap_eV": 2.044, "least_direct_gap_eV": 2.044, "vacuum_rise_from_far_to_facing_side_eV": -0.0, "before_relaxing": {"symbols": ["S", "W", "S"], "cell": [[3.1702, 0.0, 0.0], [-1.5851, 2.745474, 0.0], [0.0, 0.0, 17.166287]], "positions": [[0.0, 1.830316, 7.0], [0.0, 0.0, 8.583144], [0.0, 1.830316, 10.166287]]}, "relaxed": {"symbols": ["S", "W", "S"], "cell": [[3.173337, 0.0, 0.0], [-1.586668, 2.74819, 0.0], [0.0, 0.0, 17.126216]], "positions": [[-0.0, 1.832127, 7.0], [-0.0, 0.0, 8.563108], [-0.0, 1.832127, 10.126216]]}}, "second": {"name": "Bi2Se3", "formula": "Bi2Se3", "structure_type": "five planes, like Bi₂Te₃", "edges_against_the_facing_vacuum_eV": {"r2SCAN": {"valence": -6.202, "conduction": -4.97}, "HSE06": {"valence": -6.421, "conduction": -4.964}, "HSE06_with_spin_orbit_shift": {"valence": -6.317, "conduction": -5.525}}, "edges_in_this_cell's_zone": ["0.41 Å⁻¹ from Γ", "Γ"], "gap_eV": 0.792, "least_direct_gap_eV": 1.094, "vacuum_rise_from_far_to_facing_side_eV": -0.0, "before_relaxing": {"symbols": ["Se", "Bi", "Se", "Bi", "Se"], "cell": [[4.23, 0.0, 0.0], [-2.115, 3.663287, 0.0], [0.0, 0.0, 19.64]], "positions": [[0.0, 0.0, 7.0], [0.0, 2.442192, 8.41], [2.115, 1.221096, 9.82], [0.0, 0.0, 11.23], [0.0, 2.442192, 12.64]]}, "relaxed": {"symbols": ["Se", "Bi", "Se", "Bi", "Se"], "cell": [[4.131116, 0.0, 0.0], [-2.065558, 3.577652, 0.0], [0.0, 0.0, 21.00581]], "positions": [[0.0, 0.0, 7.0], [0.0, 2.385101, 8.558279], [2.065558, 1.192551, 10.502905], [-0.0, 0.0, 12.447531], [0.0, 2.385101, 14.00581]]}}, "alignment": "type II, with electrons in Bi₂Se₃ and holes in WS₂, 0.39 eV apart", "barriers_from_first_into_second_eV": {"electron": -1.657, "hole": 0.405}, "stack": {"principal_strains": [[-0.0079, -0.0079], [0.0081, 0.0081]], "spacing_A": 3.363, "rigid_binding_meV_per_A2": 14.9, "rise_of_second_sheet_by_the_dipole_eV": 0.033, "before_relaxing": {"symbols": ["S", "W", "S", "S", "W", "S", "S", "W", "S", "S", "W", "S", "S", "W", "S", "S", "W", "S", "S", "W", "S", "Se", "Bi", "Se", "Bi", "Se", "Se", "Bi", "Se", "Bi", "Se", "Se", "Bi", "Se", "Bi", "Se", "Se", "Bi", "Se", "Bi", "Se"], "cell": [[8.329314, 0.0, 0.0], [4.164657, 7.213398, 0.0], [0.0, 0.0, 27.471026]], "positions": [[8.329315, 4.808932, 7.0], [7.139412, 6.182912, 8.563108], [8.329315, 4.808932, 10.126216], [2.974756, 3.778446, 7.0], [10.114167, 5.152427, 8.563108], [2.974756, 3.778446, 10.126216], [5.949511, 2.747961, 7.0], [4.759608, 4.121942, 8.563108], [5.949511, 2.747961, 10.126216], [8.924266, 1.717476, 7.0], [7.734363, 3.091456, 8.563108], [8.924266, 1.717476, 10.126216], [3.569707, 0.68699, 7.0], [2.379804, 2.060971, 8.563108], [3.569707, 0.68699, 10.126216], [10.709119, 6.869903, 7.0], [5.354559, 1.030485, 8.563108], [10.709119, 6.869903, 10.126216], [5.35456, 5.839417, 7.0], [0.0, 0.0, 8.563108], [5.35456, 5.839417, 10.126216], [2.392329, 3.776699, 20.471026], [4.474657, 2.574466, 18.912747], [2.392329, 1.372233, 16.968121], [2.392329, 3.776699, 15.023495], [4.474657, 2.574466, 13.465216], [6.556986, 3.776699, 20.471026], [8.639314, 2.574466, 18.912747], [6.556986, 1.372233, 16.968121], [6.556986, 3.776699, 15.023495], [8.639314, 2.574466, 13.465216], [0.31, 0.17, 20.471026], [6.556985, 6.181165, 18.912747], [4.474657, 4.978932, 16.968121], [0.31, 0.17, 15.023495], [6.556985, 6.181165, 13.465216], [4.474657, 0.17, 20.471026], [10.721642, 6.181165, 18.912747], [8.639314, 4.978932, 16.968121], [4.474657, 0.17, 15.023495], [10.721642, 6.181165, 13.465216]]}, "relaxed": {"symbols": ["S", "W", "S", "S", "W", "S", "S", "W", "S", "S", "W", "S", "S", "W", "S", "S", "W", "S", "S", "W", "S", "Se", "Bi", "Se", "Bi", "Se", "Se", "Bi", "Se", "Bi", "Se", "Se", "Bi", "Se", "Bi", "Se", "Se", "Bi", "Se", "Bi", "Se"], "cell": [[8.329314, 0.0, 0.0], [4.164657, 7.213398, 0.0], [0.0, 0.0, 27.485907]], "positions": [[8.328779, 4.810512, 7.006181], [7.138435, 6.182724, 8.579688], [8.330326, 4.809342, 10.15582], [2.975073, 3.778127, 7.005313], [10.113633, 5.153013, 8.576718], [2.972561, 3.779512, 10.153662], [5.94998, 2.749572, 7.003731], [4.758928, 4.120917, 8.577599], [5.954772, 2.748052, 10.149188], [8.92624, 1.71852, 7.001043], [7.73619, 3.091626, 8.576146], [8.925954, 1.709552, 10.139384], [3.568535, 0.686697, 7.004826], [2.381029, 2.060604, 8.577013], [3.570552, 0.686801, 10.153399], [10.706815, 6.870065, 7.0], [5.353441, 1.032991, 8.573641], [10.710305, 6.877313, 10.135332], [5.355993, 5.836614, 7.00253], [0.000111, -0.000943, 8.567756], [5.347224, 5.838732, 10.145654], [2.393397, 3.776686, 20.485583], [4.474957, 2.574306, 18.94092], [2.39148, 1.368462, 16.997219], [2.393176, 3.777106, 15.06224], [4.470875, 2.573915, 13.504743], [6.557167, 3.775699, 20.485636], [8.638581, 2.574151, 18.939223], [6.558423, 1.372882, 16.996303], [6.557932, 3.776542, 15.058382], [8.634529, 2.583675, 13.513575], [0.310109, 0.170036, 20.485907], [6.55739, 6.181781, 18.938316], [4.47293, 4.980857, 16.9971], [0.311275, 0.169289, 15.061102], [6.564686, 6.183731, 13.507769], [4.475123, 0.170608, 20.485698], [10.722545, 6.180902, 18.939046], [8.637257, 4.979102, 16.998075], [4.472042, 0.170023, 15.059315], [10.722055, 6.169994, 13.517364]]}}, "notes_on_the_results": {"warnings": ["One barrier is too near zero for this method to settle the type of alignment."]}, "run_times": ["HSE06 bands of a free sheet in our DFT code, on 12×12 k-points (5 atoms): 28 s on 16 vCPUs (Intel Xeon).", "HSE06 bands of a free sheet with spin–orbit coupling in our DFT code, on 12×12 k-points (5 atoms): 960 s on 16 vCPUs (Intel Xeon).", "r²SCAN bands of a free sheet with spin–orbit coupling in our DFT code, on 24×24 k-points (5 atoms): 79 s on 16 vCPUs (Intel Xeon).", "single point in r²SCAN+rVV10, in our DFT code, 3 runs (20 to 41 atoms): 15 to 158 s each on 8 vCPUs (AMD EPYC, Intel Xeon)."]}